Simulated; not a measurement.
{"formula": "Cs3Li2CeBr8", "space_group": "P-3m1", "property": "electric field gradients and quadrupole couplings", "method": {"name": "r²SCAN+U (U = 1 eV on Ce)", "program": "dft", "known_error": "In our tests on 74 crystals, none a known magnet or with a U, 83 quadrupole couplings lay typically 10% from the measured ones, but small ones can be far off, and in four salts with nearly degenerate d orbitals Fe's Mössbauer splittings were mostly 1.6 to 3 times too large."}, "notes": ["The gradients are for atoms at rest. Vzz is the tensor's principal value of largest size. A coupling is the size of eQVzz/h, for the isotope's tabulated quadrupole moment Q (Stone, IAEA, INDC(NDS)-0833, 2021). A site's number counts its element's sites in the structure's order.", "Spin–orbit coupling is left out, which can move the gradients at and beside Ce. In our tests it moved some heavy elements' by next to nothing, and Bi's in Bi₂Se₃ by over half.", "The gradients are those of the magnetic state, whose order, uneven filling of the orbitals or slight distortion can give a site a gradient or an asymmetry that the structure's symmetry forbids. Where it makes a site's atoms differ, the largest is given. An NQR line leaves out the hyperfine field of that order, which would split it.", "The remaining notes are on the crystal's structure and ground state.", "In our tests on UO₂, CeO₂ and CeF₃, the gap in r²SCAN+U was about 1 to 3 eV too narrow (against the measured gaps in Chen and Kaltsoyannis, J. Phys. Chem. C 126, 11426, 2022; Lukens et al., Chemical Science, 2023; and Itoh et al., Journal of Luminescence, 2009).", "r²SCAN+U can choose the wrong magnetic order, or give one to a crystal that really has none."], "caution": "The crystal's structure or ground state is in some doubt; see the notes after the results.", "values": {"sites": {"Cs1": {"Vzz_1e21_V_per_m2": 0.44, "asymmetry": 0.0, "isotope": "133Cs", "quadrupole_coupling_size_MHz": 0.037, "highest_NQR_line_MHz": 0.008}, "Cs2": {"Vzz_1e21_V_per_m2": -6.4, "asymmetry": 0.0, "isotope": "133Cs", "quadrupole_coupling_size_MHz": 0.531, "highest_NQR_line_MHz": 0.114}, "Li": {"Vzz_1e21_V_per_m2": -0.173, "asymmetry": 0.0, "isotope": "7Li", "quadrupole_coupling_size_MHz": 0.167, "highest_NQR_line_MHz": 0.084}, "Ce": {"Vzz_1e21_V_per_m2": null}, "Br1": {"Vzz_1e21_V_per_m2": 4.91, "asymmetry": 0.0, "Vzz_axis": "along c (towards a neighbouring Li)", "isotope": "79Br", "quadrupole_coupling_size_MHz": 36.6, "highest_NQR_line_MHz": 18.3}, "Br2": {"Vzz_1e21_V_per_m2": 7.7, "asymmetry": 0.07, "Vzz_axis": "along its bonds to Ce and Li", "isotope": "79Br", "quadrupole_coupling_size_MHz": 57.5, "highest_NQR_line_MHz": 28.8}}}, "structure": {"cell": {"a": 7.889, "c": 10.168}, "sites": [["Cs", "1a", 0, 0, 0], ["Cs", "2d", "1/3", "2/3", 0.3611], ["Li", "2d", "1/3", "2/3", 0.799], ["Ce", "1b", 0, 0, 0.5], ["Br", "2d", "1/3", "2/3", 0.0291], ["Br", "6i", 0.169, 0.831, 0.6714]], "relaxed_in": "r²SCAN+U (U = 1 eV on Ce)", "starting_structure": "a calculated one from the Alexandria database"}, "ground_state": {"method": "r²SCAN+U", "program": "dft", "energy_above_hull_meV_per_atom": 61, "magnetic_order": "ferromagnetic", "kind_of_order_is_decided_in_this_method": false}, "notes_on_the_results": {"notes": ["In 10²¹ V/m², Vzz comes out as −2.44 (asymmetry 0.00) at Ce. That isn't given as a value, since the f shell may be partly filled, and this calculation can't be relied on for which of its orbitals are filled.", "By Löwdin's projections, Br1's p orbital along the axis of Vzz holds 1.84 electrons, and the two across it 1.92 each on average; Br2's p orbital along the axis of Vzz holds 1.78 electrons, and the two across it 1.85 each on average. These counts move charge from anions to cations, so they compare only between sites with like neighbours, and to about 0.03 electron. In our tests an imbalance of under 0.2 electron followed the gradient poorly.", "The remaining notes are on the crystal's structure and ground state.", "The magnetic order is undecided, since the lowest states are too close to rank with confidence. The spins lie 7.9 Å or more apart and hardly couple, so they would be paramagnetic at all but the lowest temperatures.", "The electrons with a U may settle in several states, and this is the lowest that a search found in this cell."]}, "run_times": {"this_property": ["r²SCAN+U single point with electric field gradients (14 atoms, 144 k-points, spin-polarised): 32 s on 16 vCPUs (Intel Xeon).", "r²SCAN+U single point (14 atoms, 144 k-points, spin-polarised): 33 s on 16 vCPUs (Intel Xeon).", "Together these used 17 vCPU-minutes."]}}